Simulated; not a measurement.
{"formula": "Y2ScAg", "space_group": "Imm2", "property": "orbital make-up of the electronic states", "method": {"name": "r²SCAN, with Löwdin's projections of the states", "program": "our DFT code", "known_error": "In our tests on 61 crystals, our DFT code and VASP agreed within 0.05 eV on a centre and 1 point on a share nine times in ten, but another choice of orbitals often changes a share by 10 to 60% of itself, and typically moves a centre by 0.1 eV, or by 0.3 for an early metal's d and 0.7 for a metal's p."}, "notes": ["Our DFT code projects the states on free atoms' orbitals, made orthogonal by Löwdin's method, and our own script averages over energy, so counts and shares are approximate.", "A shell's centre is the mean energy of the middle 80% of its filled states, over all its element's atoms, and its marks are the means around their 10% and 90% points. Its count includes its share of the bonds, so a formally empty shell has one too.", "Energies are from the Fermi level, and states are counted down to −12 eV, or −17 for Y 4d and Sc 3d. A shell may have gaps between its marks, so its centre is a mean and needn't be a level. Weight in a distant band can pull a mark far out, and the centre too.", "Densities of states are of both spins, and are converged to about 5%, except beside narrow peaks and in dips. Those at the Fermi level are averaged over about 0.1 eV, so beside a steep edge they take in its tail.", "The rest of the states lies in shells that aren't named, such as most elements' outer s, or in no orbital, as between the atoms. Most metals' empty p shells aren't projected on, so their neighbours' counts and shares take in part of that weight.", "The d shells of Y and Sc are wide enough to take in part of the neighbours' states, so their weight in the filled states and at the Fermi level can be too high."], "values": {"filled_shells": {"Y 4d": {"electrons_per_atom": 2.2, "centre_eV": -1.12, "lower_mark_eV": -3.5, "upper_mark_eV": -0.2}, "Sc 3d": {"electrons_per_atom": 1.8, "centre_eV": -0.86, "lower_mark_eV": -3.1, "upper_mark_eV": -0.1}, "Ag 4d": {"electrons_per_atom": 9.7, "centre_eV": -5.21, "lower_mark_eV": -5.4, "upper_mark_eV": -5.0}}, "states_at_the_fermi_level_per_eV_per_atom": 1.32, "mean_states_per_eV_per_atom_in_ranges_from_the_fermi_level": {"−1.5 to 0 eV": 0.91, "−0.3 to 0 eV": 1.18, "0 to 0.3 eV": 0.95, "0 to 1.5 eV": 1.12}, "shares_at_the_fermi_level_percent": {"Y 4d": 56, "Sc 3d": 28, "Ag 4d": 2, "the rest": 14}, "states_at_the_fermi_level_per_eV_per_atom_of_its_element": {"Y 4d": 1.47, "Sc 3d": 1.48, "Ag 4d": 0.13}}, "structure": {"cell": {"a": 3.629, "b": 5.238, "c": 11.146}, "sites": [["Y", "2a", 0, 0, 0], ["Y", "2b", 0, 0.5, 0.2131], ["Sc", "2a", 0, 0, 0.4244], ["Ag", "2b", 0, 0.5, 0.727]], "relaxed_in": "r²SCAN", "starting_structure": "a calculated one from the Alexandria database"}, "ground_state": {"method": "r²SCAN", "program": "our DFT code", "energy_above_hull_meV_per_atom": 62, "magnetic_order": "none"}, "notes_on_the_results": {"notes": ["Within 1.5 eV of the Fermi level the density of states, per eV and atom and averaged over about 0.1 eV, is highest (1.58) at +0.40 eV. Within 1.5 eV of the Fermi level it is lowest (0.35) at −1.45 eV."]}, "run_times": {"this_property": ["Our DFT code, r²SCAN single point with density of states (4 atoms, 10×10×10 k-mesh, 19×19×19 k-mesh for the density of states): 39 s on 16 vCPUs (AMD EPYC)."]}}